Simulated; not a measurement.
{"formula": "Rb2CuP", "space_group": "Cmcm", "property": "effective masses", "method": {"name": "r²SCAN+rVV10 without spin–orbit coupling or phonons, as the bare bands' conductivity masses, averaged over each edge's carriers at 300 K", "program": "The DFT code and BoltzTraP2 26.3.1", "known_error": "In our tests against HSE06 with spin–orbit coupling, r²SCAN's mean masses were 8% off for the electrons of 12 semiconductors and 13% off for the holes of nine, which were mostly too light."}, "notes": ["A carrier's mass is the harmonic mean over directions.", "The distance to the next band is the least at one k-point, among the states within 0.1 eV of the edge.", "A density-of-states mass gives the effective density of states at 300 K, and can lie under the conductivity mass where a band isn't parabolic.", "The remaining notes are on the crystal's structure and ground state.", "The gap in r²SCAN+rVV10 is typically 20 to 30% too narrow, by our tests."], "structure": {"cell": {"a": 10.296, "b": 7.468, "c": 5.913}, "sites": [["Rb", "8g", 0.1677, 0.354, 0.25], ["Cu", "4a", 0, 0, 0], ["P", "4c", 0, 0.7774, 0.25]], "relaxed_in": "r²SCAN+rVV10", "starting_structure": "a calculated one, made by putting other elements into a structure from the Materials Project or the Crystallography Open Database and relaxing it with the learned potential PET-OMat"}, "values": {"electron_mass_mₑ": 0.44, "electron_masses_by_direction_mₑ": {"along c": 0.3, "along b": 0.57, "along a": 0.61}, "electron_density_of_states_mass_mₑ": 0.45, "effective_density_of_conduction_states_at_300_K_per_cm3": 7.6e+18, "conduction_bottom_at": "Γ", "distance_to_the_next_conduction_band_eV": 0.29, "hole_mass_mₑ": 2.8, "hole_masses_by_direction_mₑ": {"along a": 2.6, "along c": 2.8, "along b": 2.9}, "hole_density_of_states_mass_mₑ": 2.3, "effective_density_of_valence_states_at_300_K_per_cm3": 8.9e+19, "valence_top_at": "Γ", "distance_to_the_next_valence_band_eV": 0.44}, "ground_state": {"method": "r²SCAN+rVV10", "program": "dft", "energy_above_hull_meV_per_atom": 0, "magnetic_order": "none"}, "run_times": {"this_property": ["r²SCAN+rVV10 single point with band energies (8 atoms, 36 k-points, bands at 48 k-points): 11 s on 4 vCPUs (Intel Xeon).", "r²SCAN+rVV10 single point with band energies, 5 runs (8 atoms, 36 k-points): from 7 s to 13 s (both of those: bands at 320 k-points) on 16 vCPUs, summing to 45 s.", "BoltzTraP2, band interpolation and Boltzmann transport (8 atoms, 4 bands, 521 irreducible k-points): 19 s on 4 vCPUs (AMD EPYC).", "Together these used 14 vCPU-minutes."]}}